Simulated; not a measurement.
{"formula": "CaZrS3", "space_group": "Pnma", "property": "orbital make-up of the electronic states", "method": {"name": "r²SCAN, with Löwdin's projections of the states", "program": "our DFT code", "known_error": "In our tests on 61 crystals, our DFT code and VASP agreed within 0.05 eV on a centre and 1 point on a share nine times in ten, but another choice of orbitals often changes a share by 10 to 60% of itself, and typically moves a centre by 0.1 eV, or by 0.3 for an early metal's d and 0.7 for a metal's p."}, "notes": ["Our DFT code projects the states on free atoms' orbitals, made orthogonal by Löwdin's method, and our own script averages over energy, so counts and shares are approximate.", "A shell's centre is the mean energy of the middle 80% of its filled states, over all its element's atoms, and its marks are the means around their 10% and 90% points. Its count includes its share of the bonds, so a formally empty shell has one too.", "Energies are from the valence-band top, and states are counted down to −17 eV. A shell may have gaps between its marks, so its centre is a mean and needn't be a level. Weight in a distant band can pull a mark far out, and the centre too.", "The shares of the highest filled and the lowest empty state are means over any states that are degenerate with them. Those within 0.3 eV can differ, since a flatter band nearby can outweigh that state.", "The rest of the states lies in shells that aren't named, such as most elements' outer s, or in no orbital, as between the atoms. Most metals' empty p shells aren't projected on, so their neighbours' counts and shares take in part of that weight.", "The empty d shell of Ca is projected on for the shares, and not for the counts.", "The d shell of Ca is wide enough to take in part of the neighbours' states, so its weight in the filled states can be too high.", "The remaining notes are on the crystal's structure and ground state.", "A crystal with this formula and space group has been made, but this one began from another, predicted structure, and needn't have the same arrangement of atoms.", "The gap in r²SCAN is typically 20 to 30% too narrow, by our tests."], "structure": {"cell": {"a": 7.172, "b": 3.853, "c": 15.087}, "sites": [["Ca", "4c", 0.1246, 0.25, 0.2066], ["Zr", "4c", 0.2582, 0.25, 0.9553], ["S", "4c", 0.0147, 0.25, 0.4074], ["S", "4c", 0.1686, 0.25, 0.7924], ["S", "4c", 0.3747, 0.25, 0.556]], "relaxed_in": "r²SCAN", "starting_structure": "a calculated one from the Alexandria database"}, "values": {"filled_shells": {"Zr 4d": {"electrons_per_atom": 2.6, "centre_eV": null, "lower_mark_eV": null, "upper_mark_eV": -1.1}, "S 3p": {"electrons_per_atom": 4.9, "centre_eV": -2.33, "lower_mark_eV": -4.2, "upper_mark_eV": -0.7}}, "shares_within_0.3_eV_of_the_valence_band_top_percent": {"S 3p": 89, "Zr 4d": 6, "Ca 3d": 2, "the rest": 2}, "shares_within_0.3_eV_of_the_conduction_band_bottom_percent": {"Zr 4d": 72, "S 3p": 13, "Ca 3d": 8, "the rest": 6}, "shares_of_the_highest_filled_state_percent": {"S 3p": 95, "Ca 3d": 2, "Zr 4d": 1, "the rest": 2}, "shares_of_the_lowest_empty_state_percent": {"Zr 4d": 74, "S 3p": 11, "Ca 3d": 8, "the rest": 8}}, "ground_state": {"method": "r²SCAN", "program": "our DFT code", "energy_above_hull_meV_per_atom": 41, "magnetic_order": "none"}, "notes_on_the_results": {"notes": ["Part of Zr 4d lies far down, among the s bands, which pull its lower mark down to −9.9 eV, and can pull its centre too, which comes out at −3.32 eV, so neither is given as a value.", "The remaining notes are on the crystal's structure and ground state.", "Another structure of this formula, one from the Materials Project in space group Pnma too but with its atoms arranged differently, lies 13 meV per atom below the crystal."]}, "run_times": {"this_property": ["Our DFT code, r²SCAN single point with density of states, 2 runs (20 atoms, 84 k-points, 480-point k-mesh for the density of states): 39 to 45 s each on 16 vCPUs (AMD EPYC).", "Of these, the runs added for the analysis of the shells (methods run: r²SCAN) used 10 vCPU-minutes.", "Of these, the runs added for the analysis of the band edges (methods run: r²SCAN) used 12 vCPU-minutes.", "A calculation may also rest on runs that weren't added for it."]}}